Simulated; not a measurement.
{"formula": "ScHf4Se8", "space_group": "R-3m", "property": "electric field gradients and quadrupole couplings", "method": {"name": "r²SCAN", "program": "dft", "known_error": "In our tests on 74 crystals, 83 quadrupole couplings of various elements lay typically 10% from the measured ones, and within 25% four times in five, though small ones can be far off."}, "notes": ["The gradients are for atoms at rest. Vzz is the tensor's principal value of largest size. A coupling is the size of eQVzz/h, for the isotope's tabulated quadrupole moment Q (Stone, IAEA, INDC(NDS)-0833, 2021). A site's number counts its element's sites in the structure's order.", "Spin–orbit coupling is left out, which can move the gradients at and beside Hf. In our tests it moved some heavy elements' by next to nothing, and Bi's in Bi₂Se₃ by over half."], "structure": {"cell": {"a": 7.476, "c": 19.068}, "sites": [["Sc", "3a", 0, 0, 0], ["Hf", "3b", 0, 0, 0.5], ["Hf", "9d", 0.5, 0, 0.5], ["Se", "6c", 0, 0, 0.2482], ["Se", "18h", 0.1642, 0.8358, 0.5846]], "relaxed_in": "r²SCAN", "starting_structure": "a guess, made by putting other elements into another crystal's structure, and relaxing or resizing it with learned potentials"}, "values": {"sites": {"Sc": {"Vzz_1e21_V_per_m2": 0.74, "asymmetry": 0.0, "Vzz_axis": "along c", "isotope": "45Sc", "quadrupole_coupling_size_MHz": 3.92, "highest_NQR_line_MHz": 0.841}, "Hf1": {"Vzz_1e21_V_per_m2": -7.65, "asymmetry": 0.0, "isotope": "177Hf", "quadrupole_coupling_size_MHz": 624, "highest_NQR_line_MHz": 134}, "Hf2": {"Vzz_1e21_V_per_m2": -7.7, "asymmetry": 0.06, "isotope": "177Hf", "quadrupole_coupling_size_MHz": 627, "highest_NQR_line_MHz": 134}, "Se1": {"Vzz_1e21_V_per_m2": -0.14, "asymmetry": 0.0}, "Se2": {"Vzz_1e21_V_per_m2": 1.54, "asymmetry": 0.17}}}, "ground_state": {"method": "r²SCAN", "program": "dft", "energy_above_hull_meV_per_atom": 0, "magnetic_order": "none"}, "notes_on_the_results": {"notes": ["At Hf1, Hf2, Se1 and Se2, a coarser mesh of k-points may change the gradient by up to a quarter, or by 0.04 × 10²¹ V/m² where it is small."]}, "run_times": {"this_property": ["r²SCAN single point with electric field gradients (13 atoms, 9×9×9 k-mesh): 18 s on 16 vCPUs (AMD EPYC).", "r²SCAN single point with electric field gradients (13 atoms, 7×7×7 k-mesh): 46 s on 4 vCPUs (AMD EPYC).", "Together these used 7.9 vCPU-minutes."]}}